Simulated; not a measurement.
{"formula": "Na3Ag4F8", "space_group": "C2/m", "property": "relaxed structure and formation energy", "method": {"name": "r²SCAN", "program": "dft", "known_error": "On oxides and halides in our tests, it missed measured formation enthalpies by 0.07 eV per atom and volumes by 1% on average. Its competing phases and elements may have used any of our builds. Put on one zero, their energies agreed within 0.13 meV per atom in nine of ten, but about one magnetic run in fifty ended in another state."}, "notes": ["A learned potential took the relaxation's first steps, and DFT finished it. No distortion of lower symmetry was looked for, except any that an order of spins or orbitals brings, so the crystal may be unstable against one.", "The hull is built from a list of measured and predicted phases of these elements, in the same method. Most of those were relaxed by a learned potential and then loosely by DFT, which in a few left the potential's cell as it was.", "In our tests the cohesive energies of 22 transition metals missed by 0.4 eV per atom on average, and a compound carries its elements' errors in proportion.", "The states at the Fermi level are averaged over about 0.1 eV.", "A label such as Na1 counts that element's sites, in the structure's order.", "The formation energy is relative to bcc Na, fcc Ag and F₂ molecules.", "Our list of phases has no other structure of this formula, so none was compared.", "Without a U, r²SCAN can turn an insulating oxide or halide with moments into a metal.", "r²SCAN can give a metal moments that are too large, or that the real one lacks, and can choose the wrong order."], "caution": "Some of these results are doubtful; see the notes after them.", "structure": {"cell": {"a": 9.24, "b": 9.705, "c": 6.634, "beta": 133.64}, "sites": [["Na", "2a", 0, 0, 0], ["Na", "4e", 0.25, 0.25, 0], ["Ag", "2b", 0, 0.5, 0], ["Ag", "2c", 0, 0, 0.5], ["Ag", "4f", 0.25, 0.25, 0.5], ["F", "4g", 0, 0.236, 0], ["F", "4h", 0, 0.2551, 0.5], ["F", "4i", 0.228, 0, 0.4738], ["F", "4i", 0.2288, 0, 0.9618]], "relaxed_in": "r²SCAN", "before_relaxation": {"source": "a calculated one from the Alexandria database", "space_group": "C2/m", "cell": {"a": 9.419, "b": 9.912, "c": 6.754, "beta": 133.45}, "sites": [["Na", "2a", 0, 0, 0], ["Na", "4e", 0.25, 0.25, 0], ["Ag", "2b", 0, 0.5, 0], ["Ag", "2c", 0, 0, 0.5], ["Ag", "4f", 0.25, 0.25, 0.5], ["F", "4g", 0, 0.2353, 0], ["F", "4h", 0, 0.2543, 0.5], ["F", "4i", 0.2275, 0, 0.475], ["F", "4i", 0.2286, 0, 0.9586]]}}, "values": {"formation_energy_eV_per_atom": -1.871, "energy_above_hull_meV_per_atom": 48, "cohesive_energy_eV_per_atom": 3.32, "band_gap_eV": 0.0, "states_at_fermi_level_per_eV_per_atom": 0.51, "unenhanced_sommerfeld_coefficient_mJ_per_K2_per_mol_of_atoms": 1.2, "density_g_per_cm3": 5.03, "volume_Å3_per_atom": 14.35, "magnetic_order": "ferromagnetic", "kind_of_order_is_decided_in_this_method": false, "net_moment_μB_per_formula_unit": 0.56, "dimensions_of_bonding": 3, "is_polar": false, "nearest_neighbours_Å": {"Ag–F": 2.22, "Na–F": 2.28}, "neighbours": {"Na1": "6 F (2 at 2.28, 2 at 2.29 and 2 at 2.30 Å) [NaF₆ octahedron, angles 84 to 96°]", "Na2": "6 F (2 at 2.31, 2 at 2.40 and 2 at 2.43 Å) [NaF₆ octahedron, angles 86 to 94°]", "Ag1": "6 F (2 at 2.34, 2 at 2.53 and 2 at 2.56 Å) [AgF₆ octahedron, angles 83 to 97°]", "Ag2": "6 F (2 at 2.22, 2 at 2.23 and 2 at 2.48 Å) [AgF₆ octahedron, uneven bonds, angles 87 to 93°]", "Ag3": "6 F (2 at 2.31, 2 at 2.40 and 2 at 2.43 Å) [AgF₆ octahedron, angles 84 to 96°]", "F1": "3 Na (1 at 2.29 and 2 at 2.31 Å) and 3 Ag (2 at 2.40 and 1 at 2.56 Å)", "F2": "3 Ag (2 at 2.31 and 1 at 2.48 Å) and 2 Na at 2.40 Å", "F3": "4 Ag (1 at 2.23, 2 at 2.43 and 1 at 2.53 Å) and 1 Na at 2.28 Å", "F4": "2 Ag at 2.22 and 2.34 Å and 3 Na (1 at 2.30 and 2 at 2.43 Å)"}, "shortest_distances_of_other_pairs_Å": {"Na–Ag": 3.32, "Ag–Ag": 3.35, "Na–Na": 3.35}, "lowest_mixture_of_other_formulas": [{"formula": "Na2AgF4", "space_group": "P2_1/c", "share_of_atoms": 0.467, "formation_energy_eV_per_atom": -2.275, "structure_is_from": "the Materials Project"}, {"formula": "AgF", "space_group": "P6_3/mmc", "share_of_atoms": 0.267, "formation_energy_eV_per_atom": -1.159, "structure_is_from": "our own calculations"}, {"formula": "NaAgF2", "space_group": "P6_3/mmc", "share_of_atoms": 0.267, "formation_energy_eV_per_atom": -2.056, "structure_is_by_analogy": true}], "energy_above_that_mixture_meV_per_atom": 48}, "notes_on_the_results": {"notes": ["Through its 6 F, Na1 shares edges with 4 Na and 6 Ag, and corners with 6 Ag. Through its 6 F, Na2 shares edges with 2 Na and 8 Ag, and corners with 6 Na (Na–F–Na 171 to 178°). Through its 6 F, Ag1 shares edges with 4 Na and 6 Ag, and corners with 6 Na. Through its 6 F, Ag2 shares edges with 6 Na and 6 Ag. Through its 6 F, Ag3 shares edges with 6 Na and 4 Ag, and corners with 6 Ag (Ag–F–Ag 173 to 178°).", "The AgF in the mixture lies 20 meV per atom below a measured form, which is in space group Fm-3m (COD 9008598).", "The relaxed crystal is itself among the listed phases, one from Alexandria.", "The magnetic order is undecided, since the lowest states are too close to rank with confidence."]}, "run_times": {"relaxation_and_ground_state": ["The learned potential PET-MAD, first guess at the structure, which DFT may not use (15 atoms): 16 s on 4 vCPUs (AMD EPYC).", "r²SCAN single point, 9 runs: from 8 s (15 atoms, 90 k-points, light settings) to 2.5 min (30 atoms, 64 k-points, spin-polarised, light settings) on 4 vCPUs, summing to 7.5 min.", "r²SCAN single point, 10 runs (spin-polarised): from 6 s (15 atoms, 90 k-points, light settings) to 5.0 min (60 atoms, 128 k-points) on 16 vCPUs, summing to 8.1 min.", "r²SCAN single point, 2 runs (spin-polarised): 4 s (15 atoms, 432 k-points) and 6 s (60 atoms, 40 k-points, light settings) on one H100 GPU.", "r²SCAN relaxation (15 atoms, 192 k-points, spin-polarised, 11 steps): 61 s on 16 vCPUs (AMD EPYC).", "r²SCAN single point with band energies (15 atoms, 8×8×8 k-mesh, bands at 282 k-points, spin-polarised): 94 s on 16 vCPUs (Intel Xeon Platinum 8259CL).", "r²SCAN single point with band energies (15 atoms, 8×8×8 k-mesh, bands at 5 k-points, spin-polarised): 4 s on one H100 GPU.", "Together these used 3.4 vCPU-hours and 14 s of an H100."]}}